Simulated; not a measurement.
{"material": "amorphous HfSiO₄", "defect": "Hf in place of Si", "method": "These results are calculated by density functional theory, in the hybrid HSE06 unless a key names another functional. The film is modelled by 6 periodic cells, with no surface, which were chosen from 8 for a low energy, a wide gap and few dangling bonds. First the learned potential PET-MAD-S 1.6 quenched them from the melt at about 70 K/ps, with springs to keep hot anions from pairing. r²SCAN then aged each by keeping whichever of over 100 local disturbances lowered it, and r²SCAN+rVV10 relaxed it to zero stress. Plain r²SCAN then relaxed its atoms once more. Each site is a random Si atom of a cell. The film only relaxes about the defect, and isn't melted or annealed with it, so an impurity that was there during growth may be bonded otherwise. Our plane-wave PAW DFT code relaxed each charge at fixed volume and spin, first in r²SCAN (500 eV) from distorted starts and from the neighbouring charges' structures, and then in HSE06 (450 eV) from the best of those, at Γ. Spin–orbit coupling and zero-point motion are left out. Charged cells have Kumagai and Oba's correction, and vertical levels that of Gake et al., both in our own code, with the film's dielectric constants from perturbation theory in r²SCAN, at Γ in one to three of its cells.", "known_error": "In our tests, mostly on vacancies, H and main-group guests in oxides and nitrides, a site's thermodynamic level in HSE06 moved by 0.05 eV in VASP at the same structures (root mean square), by 0.2 in a cell four times as large, and by 0.2 with 60% more starts, which moved a mean of six sites by 0.1. Most hardly moved, and a few by 1 eV or more. Those starts moved HSE06's vertical levels by 0.4 eV, and formation energies in both HSE06 and r²SCAN by 0.2, apart from two sites in Si₃N₄. Where we compared them, HSE06's gaps of such cells lay from about 1.5 eV under measured ones (SiO₂ and AlN) to about 1 over (Nb₂O₅), so whether a level near an edge is in a real film's gap isn't settled.", "check_against_measurements": "In HSE06, eleven vertical levels in amorphous oxides were 0.9 eV from measured absorption, photoemission and detrapping energies (root mean square), which misses our bar of 0.6, though an absorption also has the attraction that these leave out. The error in a change was 1.2 eV, against 2.1 for predicting none. HSE06's thermodynamic levels in two silicate glasses failed against redox potentials in melts: under 80% of pairs were in order, and changes were worse than predicting none. A melt compensates each charge and these cells don't, and the errors follow the defect's charge, by about 1 eV for each unit.", "definitions": "A level is the Fermi level at which two relaxed charges are equal in energy, whatever barrier lies between them. A vertical level keeps the atoms of its first charge, and has no attraction between electron and hole. Each method's edges are its own highest filled and lowest empty levels of the same cell with nothing added. They can be tail states, and they and the film's own traps can lie on the miscoordinated atoms that a fast quench leaves. U is the level at which a charge gains an electron less that at which it loses one. It is given only at sites where every carrier is on or beside the defect, and the spin on the Hf changes in both steps with no bond between anions made or broken, so its mean needn't be the difference of the mean levels. A carrier counts as spread if under about half of it lies in a sphere of 15 atoms' volume. So small a cell can't hold a shallow, hydrogen-like state. A state with no unpaired electron is spin-restricted. Each method has its own state of each charge, which is the lowest that it found, except that one with a spread carrier has to be 0.7 eV lower to count, and one with a carrier trapped elsewhere 0.5 eV. Charges that weren't tried can be lower, as the film itself can trap further carriers. A bond is any contact within 0.45 Å of the covalent radii's sum that no third atom bridges at over 80°. Formation energies have the Fermi level at the method's own valence edge, and exchange atoms with hcp Hf and Si. They leave out what the glass itself gained, where undoing the defect shows a gain. If the Hf held all the change, its formal valence would be the charge plus 4. An atom's spin or share is that in its Voronoi cell.", "charges_tried": ["+1", "0", "−1"], "site": "6 of 6", "place_angstrom": [4.55, 4.57, 7.71], "bonds_of_the_Si_that_was_there_in_r2scan": "O at 1.59, O at 1.60, O at 1.64, O at 1.67 Å", "the_host_cells_atoms_by_number_of_bonds_in_r2scan": {"Hf": {"5": 3, "6": 12, "7": 3}, "O": {"2": 36, "3": 36}, "Si": {"4": 18}}, "structure_before_relaxing_made_from_the_r2scan_host": {"lattice_angstrom": [[11.503, -0.005, 0.246], [-0.005, 11.708, -0.087], [0.246, -0.087, 11.244]], "positions_angstrom": {"Hf1": [4.73, 9.12, 5.4], "Hf2": [11.22, 11.03, 1.56], "Hf3": [3.26, 10.63, 8.06], "Hf4": [6.1, 2.56, 10.02], "Hf5": [11.15, 4.14, 5.41], "Hf6": [0.31, 0.24, 9.45], "Hf7": [7.0, 9.18, 3.42], "Hf8": [7.96, 3.81, 1.02], "Hf9": [5.01, 0.48, 4.88], "Hf10": [8.44, 10.36, 5.98], "Hf11": [10.75, 2.57, 1.66], "Hf12": [3.76, 6.9, 3.51], "Hf13": [0.2, 5.58, 2.58], "Hf14": [6.19, 4.19, 4.73], "Hf15": [1.15, 3.53, 7.86], "Hf16": [9.31, 4.44, 9.1], "Hf17": [8.78, 1.14, 3.91], "Hf18": [2.84, 3.65, 4.81], "O19": [5.08, 11.12, 8.54], "O20": [7.39, 2.62, 5.31], "O21": [8.07, 10.08, 10.47], "O22": [9.92, 3.2, 11.4], "O23": [4.56, 1.51, 2.3], "O24": [4.51, 2.45, 4.93], "O25": [8.38, 10.76, 4.04], "O26": [1.13, 10.72, 4.95], "O27": [1.14, 11.14, 7.56], "O28": [5.47, 7.88, 3.83], "O29": [8.85, 7.53, 6.06], "O30": [4.18, 7.17, 1.52], "O31": [2.45, 2.82, 10.64], "O32": [10.13, 10.99, 9.15], "O33": [10.37, 10.15, 6.42], "O34": [10.85, 6.95, 7.58], "O35": [1.98, 6.53, 2.33], "O36": [0.61, 4.25, 0.92], "O37": [5.68, 4.45, 6.58], "O38": [0.27, 2.0, 8.65], "O39": [9.81, 2.66, 5.28], "O40": [4.0, 8.75, 7.37], "O41": [4.64, 1.43, 10.72], "O42": [2.02, 6.72, 7.61], "O43": [6.63, 2.12, 0.71], "O44": [2.31, 2.56, 3.18], "O45": [0.53, 8.11, 9.31], "O46": [8.84, 2.58, 2.45], "O47": [6.76, 9.24, 5.72], "O48": [8.51, 5.93, 8.13], "O49": [2.34, 0.88, 1.07], "O50": [6.34, 3.58, 2.67], "O51": [1.36, 5.11, 4.4], "O52": [9.48, 10.23, 1.32], "O53": [10.56, 0.79, 2.93], "O54": [6.78, 1.02, 3.3], "O55": [6.97, 9.44, 1.51], "O56": [10.72, 6.71, 1.57], "O57": [3.85, 10.98, 6.02], "O58": [3.78, 7.14, 5.62], "O59": [7.65, 5.52, 4.67], "O60": [10.01, 5.72, 10.44], "O61": [7.64, 3.94, 10.27], "O62": [2.98, 5.41, 11.24], "O63": [4.44, 6.16, 8.07], "O64": [8.8, 0.68, 6.1], "O65": [1.87, 8.01, 0.22], "O66": [6.29, 0.24, 6.39], "O67": [1.07, 8.8, 6.71], "O68": [2.98, 0.01, 3.55], "O69": [2.47, 0.39, 9.62], "O70": [3.12, 4.03, 7.05], "O71": [11.27, 0.98, 0.4], "O72": [0.74, 10.19, 10.8], "O73": [3.01, 9.03, 3.99], "O74": [6.84, 1.36, 8.74], "O75": [4.89, 3.74, 9.03], "O76": [7.73, 10.74, 7.99], "O77": [4.26, 5.01, 4.05], "O78": [1.16, 2.95, 5.82], "O79": [8.34, 5.67, 1.42], "O80": [8.46, 7.83, 3.58], "O81": [10.28, 5.95, 4.47], "O82": [1.17, 4.69, 9.47], "O83": [10.96, 4.36, 7.49], "O84": [5.42, 10.47, 3.91], "O85": [8.8, 7.98, 0.19], "O86": [8.98, 8.61, 8.41], "O87": [11.08, 3.72, 3.33], "O88": [8.7, 2.96, 7.78], "O89": [1.09, 10.15, 2.43], "O90": [2.82, 9.36, 9.46], "Si91": [2.98, 1.28, 2.51], "Si92": [8.6, 2.3, 6.36], "Si93": [3.53, 7.18, 7.22], "Si94": [1.56, 8.88, 10.3], "Si95": [0.46, 10.25, 6.33], "Si96": [6.07, 2.03, 2.23], "Si97": [6.41, 0.03, 7.99], "Si98": [2.75, 6.85, 0.89], "Si99": [9.26, 7.24, 7.6], "Si100": [3.07, 1.34, 10.81], "Si101": [0.71, 7.64, 7.78], "Si102": [1.84, 4.31, 10.87], "Si103": [9.43, 6.55, 0.59], "Si104": [8.79, 6.67, 4.64], "Si105": [8.82, 10.08, 9.07], "Si106": [8.27, 9.43, 0.6], "Si107": [2.06, 10.32, 3.7], "Hf108": [4.55, 4.57, 7.71]}}, "gap_in_hse06_ev": 5.85, "gap_in_r2scan_ev": 4.68, "levels": [{"charges": "+1/0", "above_valence_edge_in_hse06_ev": 0.68, "below_conduction_edge_in_hse06_ev": 5.18, "above_valence_edge_in_r2scan_ev": -0.07, "notes_on_hse06": ["Here the spin changes on the atoms beside the Hf, and hardly on the Hf itself."]}, {"charges": "0/−1", "above_valence_edge_in_hse06_ev": 5.22, "below_conduction_edge_in_hse06_ev": 0.63, "above_valence_edge_in_r2scan_ev": 4.34, "notes_on_hse06": ["Here a carrier lies mainly on the film's atoms beyond the defect's first neighbours at charge −1, in a trap that the film has anyway or that the defect made."]}], "vertical_levels": [{"from_charge": "+1", "to_charge": "0", "above_valence_edge_in_hse06_ev": 2.61, "below_conduction_edge_in_hse06_ev": 3.25}], "states_in_hse06": [{"charge": "+1", "unpaired_electrons": 1, "carriers": "on or beside the defect", "lowest_of_the_charges_tried_at_fermi_levels": "below 0.68 eV", "formation_energy_in_r2scan_ev": -0.55, "correction_included_in_hse06_ev": 0.42, "bonds_of_the_added_Hf": "O at 1.89, O at 1.99, O at 2.00, O at 2.11, O at 2.26, O at 2.71 Å", "atoms_with_most_spin": [{"atom": "O37", "spin": 0.89, "from_the_added_atom_angstrom": 2.1, "bonds": "Hf at 2.11, Hf at 2.14 Å"}], "other_minima": [{"uncorrected_energy_over_this_in_hse06_ev": -0.13, "unpaired_electrons": 1, "carriers": "some trapped elsewhere in the film"}], "unpaired_electrons_tried_in_either_method": [1], "starts": {"HSE06": 4, "r²SCAN": 10}, "largest_force_ev_per_angstrom": 0.017, "relaxed_positions_of_atoms_that_moved_over_0.15_angstrom": {"Hf1": [4.73, 9.42, 5.33], "Hf3": [3.32, 10.84, 8.09], "Hf4": [6.09, 2.41, 10.15], "Hf5": [10.89, 4.16, 5.25], "Hf9": [5.33, 0.81, 5.12], "Hf10": [8.37, 10.57, 5.97], "Hf11": [10.77, 2.58, 1.46], "Hf12": [3.73, 7.07, 3.51], "Hf14": [5.9, 4.3, 4.75], "Hf15": [0.89, 3.26, 7.57], "Hf16": [9.19, 4.33, 9.15], "Hf17": [8.93, 1.15, 3.79], "Hf18": [2.6, 3.65, 4.69], "O19": [5.2, 11.0, 8.63], "O20": [6.77, 2.65, 5.73], "O22": [9.85, 3.2, 11.23], "O24": [4.39, 2.61, 4.89], "O28": [5.37, 8.18, 3.7], "O31": [2.58, 2.74, 11.07], "O32": [10.23, 10.78, 9.2], "O33": [10.27, 10.31, 6.47], "O34": [10.88, 6.77, 7.66], "O36": [0.52, 4.35, 0.68], "O37": [5.29, 4.7, 6.75], "O38": [0.05, 1.89, 8.62], "O39": [9.22, 3.01, 5.03], "O40": [3.7, 9.06, 7.14], "O41": [4.68, 1.19, 10.78], "O42": [2.11, 6.73, 7.39], "O43": [6.56, 2.18, 0.83], "O45": [0.76, 8.05, 9.22], "O46": [8.87, 2.49, 2.25], "O49": [2.38, 0.65, 1.1], "O51": [1.14, 5.12, 4.35], "O53": [10.68, 0.82, 2.85], "O54": [6.86, 1.22, 3.44], "O57": [4.01, 11.37, 6.12], "O58": [4.08, 7.27, 5.61], "O59": [7.41, 5.58, 4.75], "O63": [4.46, 6.65, 8.21], "O64": [8.81, 0.89, 5.91], "O66": [6.56, 0.15, 6.59], "O67": [0.82, 8.72, 6.59], "O68": [2.84, -0.05, 3.54], "O70": [2.76, 3.82, 6.81], "O74": [7.0, 1.19, 8.99], "O75": [4.77, 3.54, 9.27], "O76": [7.86, 10.59, 8.05], "O77": [4.07, 5.11, 4.08], "O78": [0.82, 2.81, 5.56], "O81": [10.09, 5.91, 4.32], "O82": [1.79, 4.33, 9.21], "O83": [10.82, 4.27, 7.37], "O84": [5.48, 10.8, 4.02], "O86": [9.07, 8.43, 8.51], "O87": [11.03, 3.73, 3.16], "O89": [0.97, 10.01, 2.48], "O90": [2.94, 9.51, 9.47], "Si92": [8.29, 2.43, 6.29], "Si93": [3.58, 7.44, 7.13], "Si94": [1.71, 8.89, 10.24], "Si96": [6.02, 2.1, 2.36], "Si97": [6.56, -0.11, 8.2], "Si100": [3.11, 1.23, 10.91], "Si102": [1.98, 4.21, 10.84], "Si104": [8.63, 6.66, 4.64], "Si105": [8.91, 9.9, 9.11], "Hf108": [3.79, 4.78, 8.24]}}, {"charge": "0", "unpaired_electrons": 0, "lowest_of_the_charges_tried_at_fermi_levels": "above 0.68 eV and below 5.22 eV", "formation_energy_in_r2scan_ev": -0.62, "bonds_of_the_added_Hf": "O at 1.89, O at 1.91, O at 1.99, O at 2.01, O at 2.84 Å", "unpaired_electrons_tried_in_either_method": [0], "starts": {"HSE06": 2, "r²SCAN": 8}, "largest_force_ev_per_angstrom": 0.017, "relaxed_positions_of_atoms_that_moved_over_0.15_angstrom": {"Hf1": [4.73, 9.41, 5.34], "Hf3": [3.34, 10.87, 8.08], "Hf4": [6.12, 2.4, 10.15], "Hf5": [10.95, 4.15, 5.27], "Hf9": [5.38, 0.81, 5.09], "Hf10": [8.38, 10.57, 5.97], "Hf11": [10.78, 2.6, 1.47], "Hf14": [5.95, 4.29, 4.8], "Hf15": [0.96, 3.34, 7.63], "Hf16": [9.22, 4.32, 9.17], "Hf17": [8.94, 1.15, 3.79], "Hf18": [2.64, 3.64, 4.69], "O19": [5.23, 10.97, 8.6], "O20": [6.85, 2.55, 5.64], "O22": [9.85, 3.2, 11.25], "O24": [4.42, 2.57, 4.85], "O28": [5.39, 8.15, 3.73], "O29": [8.88, 7.35, 6.1], "O31": [2.63, 2.78, 11.04], "O32": [10.25, 10.77, 9.21], "O33": [10.28, 10.35, 6.46], "O34": [10.85, 6.78, 7.72], "O36": [0.55, 4.33, 0.72], "O37": [5.51, 4.72, 6.64], "O38": [0.08, 1.9, 8.57], "O39": [9.29, 2.99, 5.05], "O40": [3.59, 9.08, 7.11], "O41": [4.69, 1.18, 10.75], "O42": [2.03, 6.74, 7.28], "O45": [0.81, 8.09, 9.2], "O46": [8.89, 2.52, 2.28], "O49": [2.39, 0.67, 1.07], "O51": [1.19, 5.11, 4.34], "O53": [10.69, 0.82, 2.84], "O54": [6.87, 1.18, 3.39], "O57": [4.05, 11.38, 6.12], "O58": [4.07, 7.29, 5.64], "O63": [4.33, 6.72, 8.29], "O64": [8.87, 0.87, 5.92], "O65": [2.02, 8.05, 0.17], "O66": [6.59, 0.13, 6.57], "O67": [0.75, 8.74, 6.57], "O69": [2.45, 0.56, 9.57], "O70": [2.83, 3.83, 6.81], "O74": [7.0, 1.2, 8.94], "O75": [4.83, 3.58, 9.33], "O76": [7.89, 10.61, 8.06], "O77": [4.1, 5.1, 4.07], "O78": [0.88, 2.84, 5.59], "O81": [10.16, 5.93, 4.32], "O82": [1.67, 4.37, 9.26], "O83": [10.84, 4.29, 7.38], "O84": [5.49, 10.77, 4.01], "O86": [9.05, 8.44, 8.5], "O87": [11.05, 3.73, 3.17], "O89": [0.99, 10.03, 2.48], "O90": [2.99, 9.56, 9.5], "Si92": [8.34, 2.4, 6.29], "Si93": [3.5, 7.46, 7.14], "Si94": [1.75, 8.92, 10.23], "Si97": [6.58, -0.11, 8.18], "Si99": [9.26, 7.08, 7.65], "Si102": [1.99, 4.24, 10.83], "Si105": [8.93, 9.91, 9.11], "Hf108": [4.18, 4.76, 7.98]}}, {"charge": "−1", "unpaired_electrons": 1, "carriers": "some trapped elsewhere in the film", "lowest_of_the_charges_tried_at_fermi_levels": "above 5.22 eV", "formation_energy_in_r2scan_ev": 3.72, "correction_included_in_hse06_ev": -0.1, "bonds_of_the_added_Hf": "O at 1.89, O at 1.90, O at 2.00, O at 2.01, O at 2.78 Å", "atoms_with_most_spin": [{"atom": "Hf8", "spin": 0.27, "from_the_added_atom_angstrom": 6.0, "bonds": "O at 1.95, O at 2.06, O at 2.08, O at 2.11, O at 2.22, O at 2.49 Å"}, {"atom": "Hf11", "spin": 0.27, "from_the_added_atom_angstrom": 6.8, "bonds": "O at 2.05, O at 2.06, O at 2.08, O at 2.12, O at 2.20, O at 2.33 Å"}], "other_minima": [{"uncorrected_energy_over_this_in_hse06_ev": 0.12, "unpaired_electrons": 1}, {"uncorrected_energy_over_this_in_hse06_ev": 0.76, "unpaired_electrons": 1, "carriers": "on or beside the defect"}], "unpaired_electrons_tried_in_either_method": [1], "starts": {"HSE06": 3, "r²SCAN": 8}, "largest_force_ev_per_angstrom": 0.033, "relaxed_positions_of_atoms_that_moved_over_0.15_angstrom": {"Hf1": [4.74, 9.4, 5.35], "Hf3": [3.36, 10.85, 8.09], "Hf4": [6.13, 2.43, 10.18], "Hf5": [10.97, 4.1, 5.25], "Hf9": [5.4, 0.8, 5.07], "Hf10": [8.39, 10.55, 5.98], "Hf11": [10.72, 2.66, 1.43], "Hf14": [5.96, 4.28, 4.82], "Hf15": [0.98, 3.34, 7.6], "Hf16": [9.22, 4.25, 9.22], "Hf17": [8.98, 1.12, 3.77], "Hf18": [2.65, 3.63, 4.68], "O19": [5.26, 10.96, 8.6], "O20": [6.85, 2.55, 5.66], "O22": [9.82, 3.08, 11.01], "O27": [1.21, 11.0, 7.57], "O28": [5.4, 8.12, 3.73], "O29": [8.93, 7.32, 6.12], "O31": [2.64, 2.76, 11.05], "O32": [10.28, 10.72, 9.21], "O33": [10.3, 10.35, 6.46], "O34": [10.84, 6.78, 7.82], "O36": [0.54, 4.35, 0.67], "O37": [5.5, 4.7, 6.67], "O38": [0.13, 1.85, 8.49], "O39": [9.29, 2.95, 5.01], "O40": [3.57, 9.07, 7.11], "O41": [4.71, 1.17, 10.76], "O42": [2.02, 6.72, 7.26], "O44": [2.32, 2.52, 3.03], "O45": [0.88, 8.13, 9.17], "O46": [8.85, 2.4, 2.23], "O48": [8.45, 5.8, 8.22], "O49": [2.42, 0.65, 1.08], "O51": [1.2, 5.09, 4.33], "O53": [10.73, 0.81, 2.85], "O54": [6.88, 1.16, 3.41], "O57": [4.06, 11.35, 6.12], "O58": [4.08, 7.28, 5.65], "O63": [4.31, 6.72, 8.3], "O64": [8.87, 0.85, 5.91], "O65": [2.01, 8.03, 0.16], "O66": [6.6, 0.11, 6.56], "O67": [0.72, 8.69, 6.52], "O69": [2.47, 0.55, 9.57], "O70": [2.84, 3.84, 6.8], "O74": [6.96, 1.25, 8.92], "O75": [4.81, 3.59, 9.37], "O76": [7.92, 10.67, 8.07], "O77": [4.11, 5.1, 4.08], "O78": [0.92, 2.8, 5.57], "O81": [10.15, 5.87, 4.31], "O82": [1.71, 4.35, 9.24], "O83": [10.88, 4.29, 7.33], "O84": [5.5, 10.73, 4.01], "O86": [8.98, 8.45, 8.48], "O87": [11.1, 3.65, 3.19], "O90": [3.07, 9.57, 9.54], "Si92": [8.36, 2.39, 6.27], "Si93": [3.49, 7.44, 7.14], "Si94": [1.8, 8.93, 10.24], "Si97": [6.59, -0.08, 8.17], "Si99": [9.25, 7.06, 7.68], "Si102": [2.0, 4.22, 10.82], "Si105": [8.93, 9.91, 9.12], "Hf108": [4.17, 4.75, 8.01]}}]}